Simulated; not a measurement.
{"what": "The least recoil energy that knocks H off a surface, as in sputtering and in the ion step of plasma atomic layer etching", "surface": "Ge(100)-(2×1), with one H on each dimer atom", "kick": "It's given to the H atom, 25° from the outward normal, towards one azimuth that was drawn at random from those with no atom straight ahead.", "series": "Other records change the material, its ending, the modifier, its coverage, the kicked atoms or the angle.", "method": "Born–Oppenheimer molecular dynamics in plane-wave PAW DFT, with r²SCAN in VASP, a cutoff of 400 eV and no dipole correction. It has a shifted 2×2 mesh, Gaussian smearing of 0.08 eV, whose free energy it follows, and the PAW files Ge and H.", "search": "The kicked atoms are given one common velocity, and the rest start still, at 0 K. Velocity Verlet moves them on VASP's forces, with no thermostat and a time step that keeps each move under about 0.1 Å. As bonds stretch, the electrons are solved again from spin-polarised starts, and a lower state is taken. A trial near the threshold then goes back to about where that state became the lower. The energy that it still gains is added to the outward motion of the kicked atoms and their ligands. A trial ends once the leading atom has turned back, or has come clear, with whatever it carries, by 2.5 Å more than the covalent radii's sum and at least 4 Å, or by 0.8 Å less once it's over the whole slab and pulled by under 0.2 eV/Å. One that does neither in 1.6 ps or 700 steps, or that nears the slab's next image, counts as not leaving. One that is clear counts as leaving if it has energy to spare. That is its kinetic energy along the normal, less the binding that remains and the numerical drift of the total energy, of which a hot molecule, or one with atoms that weren't kicked, is charged only its rise's share. The binding comes from the slab and the fragment calculated apart, each neutral and as it stands. Kicks are tried until one that takes it off and one that doesn't lie within 6%. That assumes that a stronger kick never does less, which can fail where the atom runs into others or can take them with it. Where that seemed likely, a weaker kick was tried too.", "limits": "This is one site and one direction, and counts only the first flight. What leaves is taken to be neutral, and the electrons stay in their lowest state that was found. Their total spin is free to change, which a real flight may be too quick for, and would then cost more. There are no vibrations, which would spread the threshold, and no spin–orbit coupling, which would lower it for a heavy open-shell atom. It isn't the ion energy at which sputtering begins, since an ion passes on only part of its energy, and that has to be turned outwards.", "check_against_measurements": "Three thresholds in r²SCAN were checked against electron-beam damage. A threshold's largest part is the energy to free an atom, which was checked by 24 elements' cohesive energies, without zero-point or spin–orbit terms. In r²SCAN those are a mean of 0.36 eV (6%) off, and the differences between elements 0.51 eV (25%), of which 94% have the right sign. The three thresholds meet the marks that were set beforehand, but those differences miss theirs, of 20%, so a comparison between elemental solids is rough. Its bonds to other elements weren't checked.", "slab": "Ge₅₆H₂₄, over 128 Å². The slab was cut from the bulk crystal, with 7 atomic layers and an H-capped back. The lowest 2 layers and their H are held. Its lattice is r²SCAN+rVV10's, from our DFT code. Its free atoms were relaxed in r²SCAN in VASP, to a largest force of 0.04 eV/Å.", "threshold_in_r²SCAN": {"eV": 3.23, "between_eV": [3.092, 3.262], "found": "where the spare energy vanishes, by interpolation", "the_H_leaves_just_above_it_as": "H", "ratio_to_the_frozen_removal_energy": 1.02}, "the_kicked_atoms": {"about": "In r²SCAN, before the kick. Bonds are judged by distance, up to 1.25 times the covalent radii's sum, but none is counted between a compound's cations, and only one for an H on a non-metal. Bader's charges scatter by about 0.1 e between like atoms, and divide a bond between the host's own atoms unreliably.", "kicked_mass_Da": 1.0, "depth_of_the_H_under_the_highest_atom_Å": 0.0, "bonds_to_the_rest_Å": {"H–Ge": [1.55]}, "Bader_charges_e": {"the_kicked_H": -0.28, "mean_of_the_atoms_that_hold_it": {"Ge": 0.28}}, "the_slab's_gap_on_these_k_points_eV": 1.39}, "frozen_removal_energy": {"about": "The energy to take the kicked atoms far away with every atom frozen, theirs and the slab's, as single points on the r²SCAN structure. The slab and the free atoms are each neutral, and each the lowest that a few starting spins led to. The other methods start from r²SCAN's electronic states, and only rVV10 has long-range dispersion. Nothing relaxes, so it's more than a desorption energy.", "eV": {"r²SCAN": 3.16, "r²SCAN+rVV10": 3.17, "PBEsol": 3.15, "RPBE": 2.95, "HSE06": 3.14}, "the_methods": "agree that it costs energy", "spread_eV": 0.22, "spread_%_of_r²SCAN's": 7.1, "moments_in_r²SCAN_μB": {"free H": 1, "the slab that is left": 1.0}}, "trials_in_r²SCAN": [{"kick_eV": 3.092, "outcome": "H comes clear, but would fall back", "after_fs": 28, "steps_calculated": 27, "highest_rise_Å": 1.9, "kinetic_energy_along_the_normal_eV": 0.01, "binding_that_remains_eV": 0.11, "spare_eV": -0.11, "gained_by_changes_of_spin_state_eV": 0.03, "drift_of_the_total_energy_%_of_the_kick": 0.3}, {"kick_eV": 3.262, "outcome": "H leaves", "after_fs": 20, "steps_calculated": 26, "highest_rise_Å": 1.99, "kinetic_energy_along_the_normal_eV": 0.12, "binding_that_remains_eV": 0.09, "spare_eV": 0.02, "gained_by_changes_of_spin_state_eV": 0.03, "drift_of_the_total_energy_%_of_the_kick": 0.4}, {"kick_eV": 3.441, "outcome": "H leaves", "after_fs": 16, "steps_calculated": 25, "highest_rise_Å": 1.94, "kinetic_energy_along_the_normal_eV": 0.28, "binding_that_remains_eV": 0.1, "spare_eV": 0.16, "gained_by_changes_of_spin_state_eV": 0.03, "drift_of_the_total_energy_%_of_the_kick": 0.4}, {"kick_eV": 5.208, "outcome": "H leaves", "after_fs": 9, "steps_calculated": 25, "highest_rise_Å": 2.0, "kinetic_energy_along_the_normal_eV": 1.71, "binding_that_remains_eV": 0.09, "spare_eV": 1.61, "gained_by_changes_of_spin_state_eV": 0.03, "drift_of_the_total_energy_%_of_the_kick": 0.3}], "the_slowest_flight_that_left": {"about": "In r²SCAN, after the kick of 3.262 eV. The rise, the kinetic energy and the pull are along the normal, for the centre of mass of the kicked atoms with any ligands that hung on them, less any that have broken away. Their moment is that within the PAW spheres, which hold only part of it.", "columns": ["fs", "rise_Å", "kinetic_energy_eV", "the_cell's_potential_energy_eV", "pull_back_eV_per_Å", "moment_μB"], "rows": [[2.73, 0.56, 1.6, 1.28, 2.46, 0.0], [6.02, 1.02, 0.66, 2.41, 1.28, 0.25], [12.08, 1.55, 0.25, 2.91, 0.44, 0.34]], "hardest_pull_eV_per_Å": 2.49, "at_a_rise_of_Å": 0.48, "as_H_comes_clear": {"angle_from_the_normal_deg": 35, "kinetic_energy_of_its_sideways_motion_eV": 0.06, "kinetic_energy_of_the_slab_eV": 0.02, "largest_move_of_an_atom_of_the_slab_Å": 0.03}}, "least_energy_of_a_particle_that_could_give_the_kick": {"about": "By the kinematics of one elastic head-on collision, from the r²SCAN threshold. They hold only for one direct hit from behind the atom, as by an electron that has crossed a thin foil, and aren't thresholds for a plasma's ions.", "an_ion_eV": {"He": 5.03, "Ne": 17.8, "Ar": 33.7, "Kr": 68.8, "Xe": 107.0}, "an_electron_keV": 1.48}, "tests_of_the_method": {"The frozen removal energy in r²SCAN on a Γ-centred 3×3 mesh": {"eV": 3.16, "difference_eV": 0.0, "difference_%": 0.0}}, "structure": {"about": "In Å, with atoms counted from 0.", "cell": [[11.313, 0.0, 0.0], [0.0, 11.313, 0.0], [0.0, 0.0, 24.7]], "symbols": ["Ge", "Ge", "Ge", "Ge", "Ge", "Ge", "Ge", "Ge", "Ge", "Ge", "Ge", "Ge", "Ge", "Ge", "Ge", "Ge", "Ge", "Ge", "Ge", "Ge", "Ge", "Ge", "Ge", "Ge", "Ge", "Ge", "Ge", "Ge", "Ge", "Ge", "Ge", "Ge", "Ge", "Ge", "Ge", "Ge", "Ge", "Ge", "Ge", "Ge", "Ge", "Ge", "Ge", "Ge", "Ge", "Ge", "Ge", "Ge", "Ge", "Ge", "Ge", "Ge", "Ge", "Ge", "Ge", "Ge", "H", "H", "H", "H", "H", "H", "H", "H", "H", "H", "H", "H", "H", "H", "H", "H", "H", "H", "H", "H", "H", "H", "H", "H"], "positions": [[8.485, 5.657, 2.937], [0.0, 8.485, 2.937], [8.485, 0.0, 2.937], [0.0, 2.828, 2.937], [2.828, 5.657, 2.937], [5.657, 8.485, 2.937], [2.828, 0.0, 2.937], [5.657, 2.828, 2.937], [9.899, 4.243, 4.352], [1.414, 7.071, 4.352], [9.899, 9.899, 4.352], [1.414, 1.414, 4.352], [4.243, 4.243, 4.352], [7.071, 7.071, 4.352], [4.243, 9.899, 4.352], [7.071, 1.414, 4.352], [0.023, 5.634, 5.76], [2.851, 8.463, 5.762], [11.29, 0.024, 5.762], [2.806, 2.851, 5.76], [5.633, 5.68, 5.761], [8.463, 8.508, 5.76], [5.679, 11.291, 5.761], [8.509, 2.805, 5.761], [1.415, 4.243, 7.26], [4.242, 7.072, 7.263], [1.414, 9.9, 7.09], [4.242, 1.415, 7.091], [7.07, 4.242, 7.089], [9.899, 7.071, 7.089], [7.069, 9.899, 7.261], [9.897, 1.414, 7.264], [2.828, 5.657, 8.731], [5.656, 8.487, 8.73], [2.827, 0.001, 8.461], [5.657, 2.83, 8.46], [8.483, 5.658, 8.459], [0.0, 8.487, 8.459], [8.483, -0.001, 8.731], [11.312, 2.831, 8.728], [4.326, 4.158, 10.028], [7.154, 6.987, 10.028], [4.158, 9.986, 10.029], [6.986, 1.501, 10.028], [9.815, 4.331, 10.027], [1.33, 7.158, 10.028], [9.983, 9.815, 10.028], [1.496, 1.33, 10.027], [6.186, 5.126, 11.296], [9.016, 7.954, 11.295], [5.127, 0.532, 11.298], [7.955, 3.361, 11.294], [10.784, 6.189, 11.296], [2.299, 9.016, 11.298], [0.53, 10.783, 11.295], [3.358, 2.297, 11.294], [7.637, 4.808, 2.007], [9.334, 6.505, 2.007], [0.848, 9.334, 2.007], [10.465, 7.637, 2.007], [7.639, 10.467, 2.0], [9.331, 0.846, 2.0], [10.467, 1.982, 2.0], [0.846, 3.674, 2.0], [1.982, 4.811, 2.0], [3.674, 6.503, 2.0], [4.811, 7.639, 2.0], [6.503, 9.331, 2.0], [1.98, 10.465, 2.007], [3.677, 0.848, 2.007], [4.808, 1.98, 2.007], [6.505, 3.677, 2.007], [5.802, 5.512, 12.744], [8.632, 8.341, 12.743], [5.509, 0.148, 12.746], [8.336, 2.976, 12.743], [11.166, 5.804, 12.745], [2.681, 8.632, 12.747], [0.145, 11.168, 12.743], [2.974, 2.684, 12.742]], "held_atoms": [0, 1, 2, 3, 4, 5, 6, 7, 8, 9, 10, 11, 12, 13, 14, 15, 56, 57, 58, 59, 60, 61, 62, 63, 64, 65, 66, 67, 68, 69, 70, 71], "kicked_atoms": [72], "direction_of_the_kick": [-0.14, 0.399, 0.906], "moves_of_over_0.2_Å_by_the_end_of_the_trial_at_3.262_eV": {"H 72": [-0.16, 1.08, 1.99]}}, "run_times": ["r²SCAN relaxation in VASP (80 atoms): 733 s on 32 vCPUs (Intel Xeon).", "single point in VASP (r²SCAN), 8 runs (79 to 80 atoms): 92 to 408 s each on 32 vCPUs (AMD EPYC, Intel Xeon).", "single points of a free atom or molecule in VASP, in several spin states (r²SCAN) (1 atoms): 19 s on 16 vCPUs (Intel Xeon).", "a leg of a r²SCAN trajectory in VASP, 4 runs (80 atoms): 1,709 to 2,923 s each on 32 vCPUs (AMD EPYC, Intel Xeon).", "single points in VASP (r²SCAN, r²SCAN+rVV10, PBEsol, RPBE), 2 runs (79 to 80 atoms): 230 to 265 s each on 32 vCPUs (AMD EPYC, Intel Xeon).", "single points of a free atom or molecule in VASP, in several spin states (r²SCAN, r²SCAN+rVV10, PBEsol, RPBE) (1 atoms): 44 s on 16 vCPUs (Intel Xeon).", "r²SCAN single point in VASP, with Bader's charges by critic2 (80 atoms): 249 s on 32 vCPUs (AMD EPYC).", "single points in VASP (r²SCAN, HSE06), 2 runs (79 to 80 atoms): 596 to 1,584 s each on 32 vCPUs (AMD EPYC, Intel Xeon).", "single points of a free atom or molecule in VASP, in several spin states (r²SCAN, HSE06) (1 atoms): 64 s on 16 vCPUs (AMD EPYC)."]}